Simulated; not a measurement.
{"formula": "Ta2FeCo", "space_group": "Amm2", "property": "Bader charges", "method": {"name": "r²SCAN, with Bader's analysis of the density", "program": "our DFT code", "known_error": "In our tests on over 100 crystals, our DFT code's and VASP's mean charges of an element differed by 0.01 e in the median, and by about 0.3 e at most, in perchlorates, where our DFT code's match a calculation with all the electrons."}, "notes": ["A Bader charge is not an oxidation state: in a salt it's usually smaller, and in an alloy it also counts how the atoms share the space.", "Our own script averages the atoms' charges, and gives any maximum of the density on a bond between two like atoms of a non-metal or metalloid to those atoms.", "Electrons between the atoms, as in an electride, count as an atom's unless the density has a maximum there.", "The values leave out spin–orbit coupling.", "The remaining notes are on the crystal's structure and ground state.", "r²SCAN puts the magnetic metals Cr, Fe and Co too low in energy beside many of their compounds, so one that has been made can seem unstable, most of all where that element is among its competing phases.", "r²SCAN can give a metal moments that are too large, or that the real one lacks, and can choose the wrong order."], "values": {"mean_charges_e": {"Ta": 1.08, "Fe": -1.03, "Co": -1.12}, "mean_basin_volumes_Å3": {"Ta": 14.0, "Fe": 14.2, "Co": 14.3}}, "structure": {"cell": {"a": 3.998, "b": 2.983, "c": 9.481}, "sites": [["Ta", "2a", 0, 0, 0], ["Ta", "2b", 0.5, 0, 0.2834], ["Fe", "2a", 0, 0, 0.7331], ["Co", "2b", 0.5, 0, 0.5528]], "relaxed_in": "r²SCAN", "starting_structure": "a calculated one from the Alexandria database"}, "ground_state": {"method": "r²SCAN", "program": "our DFT code", "energy_above_hull_meV_per_atom": 149, "magnetic_order": "ferrimagnetic", "kind_of_order_is_decided_in_this_method": false}, "run_times": {"this_property": ["Our DFT code, r²SCAN single point with Bader charges (4 atoms, 3,600 k-points, spin-polarised): 1.9 min on 16 vCPUs (Intel Xeon)."]}}